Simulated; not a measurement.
{"property": "core-level binding energies and their shifts (XPS)", "surface": "bare CoSi₂(111), ending in a Si–Co–Si trilayer", "species": "CO (carbon monoxide), adsorbed whole. Its C is bonded to 1 Co of the surface.", "structure_from": "r²SCAN+rVV10 in our DFT code relaxed it, after a search with a learned potential. It's the lowest structure found in which the adsorbate stays whole, and its reactions, which may lead lower, weren't searched for. In that functional it lies at -1.95 eV from the clean slab and the free adsorbate.", "series": ["Core levels after adsorption of light diatomic gases on bare CoSi₂(111), ending in a Si–Co–Si trilayer, changing the molecule", "Core levels after adsorption of CO on bare silicides and aluminides, changing the compound"], "slab": "The slab was cut from the bulk crystal, with 3 Si–Co–Si trilayers. The lowest is held at the bulk's places. Here its cell has 54 Si, 27 Co, C and O in all, on 1.10 nm², which makes 0.91 of the added species per nm².", "definition": "A binding energy is the energy that takes one electron out of that atom's core shell, with the other electrons relaxed and the nuclei held, as in the main line of an X-ray photoelectron spectrum (XPS). It counts from the Fermi level. For a shift from a gas, the clean face's work function is added. A shift is this line less the other, so that a positive one is a higher binding energy. Its initial-state part is the change in the depth of the shell's Kohn–Sham level without a hole, and its final-state part is the rest, which is negative where the hole is better screened. Satellites, multiplets and vibrations are left out.", "method": "Plane-wave PAW DFT in VASP 6.6.1, in r²SCAN, RPBE and PBEsol, all on that one structure, with a cutoff of 450 eV, real-space projectors, Gaussian smearing of 0.15 eV, a shifted 3×3 mesh, and the Coulomb kernel cut off across the vacuum. The PAW files are Si_GW, Co, C and O. Each energy is the difference of two self-consistent total energies, with and without the hole (ΔSCF). The hole is spherical and has no spin, and the rest of the core is frozen. The runs have no spin. The electron goes to the Fermi level. Our own classical correction, for a charge and its mirror image with the calculated dipole, takes out the repulsion of the hole's periodic images. Charges are Bader's, from critic2, and count the hole's own. They're only a rough guide to a shift, since a hole makes its atom's basin swell, and the border between two atoms of one element moves easily. So a species' gain of Bader electrons overstates what the hole draws from the slab, most of all where its atom is bonded to the surface. A bond here is a distance within about 0.4 Å of the sum of two covalent radii.", "scale": "The calculation gives only differences, so each functional is made to match one measured line of each element, which no shift depends on: C 1s at 290.84 eV in CH4 gas (as given by Wang and Chong, 2025); O 1s at 539.9 eV in H2O gas (as given by Ozaki et al., 2016); Co 2p3/2 at 778.06 eV from the Fermi level in CoTe₂ (as given by Shelke et al., 2025); Si 2p3/2 at 107.1 eV in SiH4 gas (our estimate from the 107.3 eV that Ozaki et al., 2016 give for Si 2p, which we take for the doublet's centre).", "known_errors": "Our lab check was on faces of metals, clean and with atoms or small molecules. r²SCAN missed 19 measured shifts of the substrate's own top atoms by 0.07 eV on average, or 20% of their mean size (RPBE by 0.06 eV and PBEsol by 0.06 eV), and by 0.1 at most, and had the right sign in 15 of the 15 of 0.2 eV or more. It missed 34 binding energies by 0.20 eV on average, or 0.05% (RPBE by 0.26 eV and PBEsol by 0.27 eV), and by 0.7 at most. In a change of those from one species or surface to another it missed by 0.29 eV, or 23% of the changes' mean size. That met our own marks. It had no case like this one, with such a species on this sort of substrate, so these values' errors may be larger. The scale of Co is set in a metallic crystal, and carries over to other materials less well. On such scales r²SCAN's binding energies of gases were off from measurements by -0.1 to +0.1 eV for Sn, -1.2 to -0.3 eV for Ti, -1.1 to -0.3 eV for Cr, +0.3 to +0.4 eV for Fe and +0.2 to +0.9 eV for Co (at most 0.3%), and no other element was tested. A distance between such a line and another element's has that error too, and shifts between like compounds should be surer. On the molecules by which we chose the PAW files, r²SCAN's shifts differed on average from those of all-electron PySCF, whose whole core relaxes, by 0.05 eV for C (1%; 10 molecules; 0.03 eV in the final-state part alone), 0.03 eV for O (2%; 8 molecules; 0.05 eV in the final-state part alone), 0.04 eV for Co (5%; 2 molecules; 0.17 eV in the final-state part alone) and 0.18 eV for Si (7%; 6 molecules; 0.11 eV in the final-state part alone). In tests on Al, Cu or Ru, a line moved by 0.02 eV on average and 0.07 at most with the holes twice as far apart, at the same coverage (6 holes, in PBEsol); by 0.01 eV on average and 0.02 at most with a finer k-mesh (6 holes, in PBEsol); by 0.04 eV on average and 0.14 at most with a cutoff of 600 eV and exact projectors (6 holes, in r²SCAN). At the top of a tall species the holes' distance moved one by 0.11 eV. No thicker slab of a metal was tested. No shift of a surface species from a free molecule was checked against measurements, and such a one also has the error of the face's vacuum level. The lines are for this coverage, and include the field of the species in the other cells. In three PBEsol tests outside metals, a quarter of the coverage moved a line by 0.14 to 0.37 eV, or 14 to 27% of the species' change to the vacuum level. A line also depends on its structure: bonds 0.02 Å shorter moved one molecule's Hf 4f by 0.22 eV.", "substrate": {"about": "Its own lines are of a hole in a supercell of 81 atoms of the bulk crystal, at the slab's calculated lattice. The scales' crystals have lattices of their own, so even a pure metal's line can differ a little from the one that sets its scale.", "binding_energy_eV": {"Co 2p3/2": {"r²SCAN": 778.54, "RPBE": 778.61, "PBEsol": 778.59}, "Si 2p3/2": {"r²SCAN": 99.39, "RPBE": 99.5, "PBEsol": 99.58}}, "clean_face's_work_function_eV": {"r²SCAN": 5.29, "RPBE": 5.06, "PBEsol": 5.2}, "work_function_with_the_species_in_r²SCAN_eV": 5.4}, "lines": [{"line": "C 1s", "atom": "C1", "which_is": "C in CO, bonded to O, and to Co of the surface", "atoms_like_it_with_itself": 1, "bond_lengths_ang": {"O": [1.15], "surface Co": [1.74]}, "height_over_the_clean_face's_outermost_heavy_atom_ang": 1.4, "binding_energy_eV": {"r²SCAN": 285.99, "RPBE": 285.85, "PBEsol": 286.05}, "shifts": [{"from": "free CO's C bonded to O", "eV": {"r²SCAN": -5.05, "RPBE": -5.21, "PBEsol": -5.14}, "initial-state_part_in_r²SCAN_eV": 0.92, "final-state_part_in_r²SCAN_eV": -5.97}], "in_r²SCAN": {"bader_charge_without_and_with_the_hole_e": [0.85, 0.18], "species'_gain_of_bader_electrons_with_the_hole": 1.08, "correction_for_the_hole's_images_already_included_eV": 0.0}}, {"line": "O 1s", "atom": "O2", "which_is": "O in CO, bonded to C", "atoms_like_it_with_itself": 1, "bond_lengths_ang": {"C": [1.15]}, "height_over_the_clean_face's_outermost_heavy_atom_ang": 2.6, "binding_energy_eV": {"r²SCAN": 531.94, "RPBE": 531.94, "PBEsol": 532.03}, "shifts": [{"from": "free CO's O bonded to C", "eV": {"r²SCAN": -5.42, "RPBE": -5.56, "PBEsol": -5.51}, "initial-state_part_in_r²SCAN_eV": -0.48, "final-state_part_in_r²SCAN_eV": -4.94}], "in_r²SCAN": {"bader_charge_without_and_with_the_hole_e": [-1.12, -0.71], "species'_gain_of_bader_electrons_with_the_hole": 0.91, "correction_for_the_hole's_images_already_included_eV": -0.02}}, {"line": "Co 2p3/2", "atom": "Co3", "which_is": "surface Co bonded to 7 Si, and to C of the species", "atoms_like_it_with_itself": 1, "bond_lengths_ang": {"Si": "2.30 to 2.56", "species C": [1.74]}, "height_over_the_clean_face's_outermost_heavy_atom_ang": -0.3, "binding_energy_eV": {"r²SCAN": 779.03, "RPBE": 779.06, "PBEsol": 779.05}, "shifts": [{"from": "the substrate's own line", "eV": {"r²SCAN": 0.49, "RPBE": 0.46, "PBEsol": 0.46}, "initial-state_part_in_r²SCAN_eV": 0.59, "final-state_part_in_r²SCAN_eV": -0.1}], "in_r²SCAN": {"bader_charge_without_and_with_the_hole_e": [-0.67, -0.47], "correction_for_the_hole's_images_already_included_eV": 0.0}}], "agreement_of_the_functionals": {"shifts_whose_sign_they_agree_on": 3, "shifts_whose_sign_they_disagree_on": 0, "their_mean_span": "0.11 eV, or 3% of the shifts' mean size"}, "clean_face's_top_atoms'_binding_energies_in_r²SCAN_eV": ["Co bonded to 7 Si, 0.7 Å deep: 778.24"], "structure": {"about": "In Å, with z along the outward normal. The atoms with lines are numbered, and the rest of the species and the slab's nearest atoms follow.", "cell_ang": [[11.259, 0.0, 0.0], [-5.629, 9.75, 0.0], [0.0, 0.0, 21.0]], "atoms": ["C1 0.00 0.00 0.00", "O2 0.00 0.00 1.15", "Co3 0.00 0.00 -1.74", "Si 0.00 2.28 -1.42", "Si 1.97 -1.14 -1.42", "Si -1.97 -1.14 -1.42", "Si -1.85 1.07 -2.83", "Si 1.86 1.07 -2.83", "Si 0.01 -2.15 -2.83", "Si 0.00 0.00 -4.30"]}, "run_times": ["the ground state of a slab in VASP, in PBEsol and then RPBE and then r²SCAN (83 atoms): 1,031 s on 16 vCPUs (Intel Xeon).", "a core hole of a slab in VASP, in PBEsol and then RPBE and then r²SCAN, 3 runs (83 atoms): 911 to 1,192 s each on 16 vCPUs (AMD EPYC, Intel Xeon)."]}